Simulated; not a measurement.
{"property": "core-level binding energies and their shifts (XPS)", "surface": "bare Ir(111)", "species": "SiH2I2 (diiodosilane), adsorbed whole. 1 of its I is bonded to 1 Ir of the surface; 1 of its I is bonded to 3 Ir of the surface.", "structure_from": "r²SCAN+rVV10 in our DFT code relaxed it, after a search with a learned potential. It's the lowest structure found in which the adsorbate stays whole, but the search also met a lower product of a reaction. In that functional it lies at -1.23 eV from the clean slab and the free adsorbate.", "series": ["Core levels after adsorption of the disubstituted silanes, SiH2X2, on bare Ir(111), changing the group X", "Core levels after adsorption of SiH2I2 on the close-packed faces of bare metals, changing the metal"], "slab": "The slab was cut from the bulk crystal, with 4 atomic layers. The lowest 2 are held at the bulk's places. Here its cell has 64 Ir, Si, 2 H and 2 I in all, on 1.02 nm², which makes 0.98 of the added species per nm².", "definition": "A binding energy is the energy that takes one electron out of that atom's core shell, with the other electrons relaxed and the nuclei held, as in the main line of an X-ray photoelectron spectrum (XPS). It counts from the Fermi level. For a shift from a gas, the clean face's work function is added. A shift is this line less the other, so that a positive one is a higher binding energy. Its initial-state part is the change in the depth of the shell's Kohn–Sham level without a hole, and its final-state part is the rest, which is negative where the hole is better screened. Satellites, multiplets and vibrations are left out.", "method": "Plane-wave PAW DFT in VASP 6.6.1, in r²SCAN, RPBE and PBEsol, all on that one structure, with a cutoff of 450 eV, real-space projectors, Gaussian smearing of 0.15 eV, a shifted 3×3 mesh, and the Coulomb kernel cut off across the vacuum. The PAW files are Ir, Si_GW, H and I. Each energy is the difference of two self-consistent total energies, with and without the hole (ΔSCF). The hole is spherical and has no spin, and the rest of the core is frozen. The runs have no spin. The electron goes to the Fermi level. Our own classical correction, for a charge and its mirror image with the calculated dipole, takes out the repulsion of the hole's periodic images. Charges are Bader's, from critic2, and count the hole's own. They're only a rough guide to a shift, since a hole makes its atom's basin swell, and the border between two atoms of one element moves easily. So a species' gain of Bader electrons overstates what the hole draws from the slab, most of all where its atom is bonded to the surface. A bond here is a distance within about 0.4 Å of the sum of two covalent radii.", "scale": "The calculation gives only differences, so each functional is made to match one measured line of each element, which no shift depends on: Si 2p3/2 at 107.1 eV in SiH4 gas (our estimate from the 107.3 eV that Ozaki et al., 2016 give for Si 2p, which we take for the doublet's centre); I 3d5/2 at 627.56 eV in HI gas (as given by Beach, 1985); Ir 4f7/2 at 60.8 eV from the Fermi level in iridium (as given by the X-Ray Data Booklet).", "known_errors": "Our lab check was on faces of metals, clean and with atoms or small molecules. r²SCAN missed 19 measured shifts of the substrate's own top atoms by 0.07 eV on average, or 20% of their mean size (RPBE by 0.06 eV and PBEsol by 0.06 eV), and by 0.1 at most, and had the right sign in 15 of the 15 of 0.2 eV or more. It missed 34 binding energies by 0.20 eV on average, or 0.05% (RPBE by 0.26 eV and PBEsol by 0.27 eV), and by 0.7 at most. In a change of those from one species or surface to another it missed by 0.29 eV, or 23% of the changes' mean size. That met our own marks. It had no case like this one, with such a species on this sort of substrate, so these values' errors may be larger. On the molecules by which we chose the PAW files, r²SCAN's shifts differed on average from those of all-electron PySCF, whose whole core relaxes, by 0.18 eV for Si (7%; 6 molecules; 0.11 eV in the final-state part alone) and 0.05 eV for I (1%; 3 molecules; 0.32 eV in the final-state part alone). No all-electron calculation has tested the frozen core of Ir. In tests on Al, Cu or Ru, a line moved by 0.02 eV on average and 0.07 at most with the holes twice as far apart, at the same coverage (6 holes, in PBEsol); by 0.01 eV on average and 0.02 at most with a finer k-mesh (6 holes, in PBEsol); by 0.04 eV on average and 0.14 at most with a cutoff of 600 eV and exact projectors (6 holes, in r²SCAN). At the top of a tall species the holes' distance moved one by 0.11 eV. No thicker slab of a metal was tested. No shift of a surface species from a free molecule was checked against measurements, and such a one also has the error of the face's vacuum level. The lines are for this coverage, and include the field of the species in the other cells. In three PBEsol tests outside metals, a quarter of the coverage moved a line by 0.14 to 0.37 eV, or 14 to 27% of the species' change to the vacuum level. A line also depends on its structure: bonds 0.02 Å shorter moved one molecule's Hf 4f by 0.22 eV.", "substrate": {"about": "Its own lines are of a hole in a supercell of 64 atoms of the bulk crystal, at the slab's calculated lattice. The scales' crystals have lattices of their own, so even a pure metal's line can differ a little from the one that sets its scale.", "binding_energy_eV": {"Ir 4f7/2": {"r²SCAN": 60.81, "RPBE": 60.81, "PBEsol": 60.81}}, "clean_face's_work_function_eV": {"r²SCAN": 5.56, "RPBE": 5.35, "PBEsol": 5.64}, "work_function_with_the_species_in_r²SCAN_eV": 4.12}, "lines": [{"line": "Si 2p3/2", "atom": "Si1", "which_is": "Si in SiH2I2, bonded to 2 H and 2 I", "atoms_like_it_with_itself": 1, "bond_lengths_ang": {"H": [1.48, 1.48], "I": [2.48, 2.56]}, "height_over_the_clean_face's_outermost_heavy_atom_ang": 3.5, "binding_energy_eV": {"r²SCAN": 100.7, "RPBE": 100.62, "PBEsol": 100.65}, "shifts": [{"from": "free SiH2I2's Si bonded to 2 H and 2 I", "eV": {"r²SCAN": -1.76, "RPBE": -1.87, "PBEsol": -1.67}, "initial-state_part_in_r²SCAN_eV": 1.31, "final-state_part_in_r²SCAN_eV": -3.07}], "in_r²SCAN": {"bader_charge_without_and_with_the_hole_e": [2.09, 0.77], "species'_gain_of_bader_electrons_with_the_hole": 0.96, "correction_for_the_hole's_images_already_included_eV": 0.0}}, {"line": "I 3d5/2", "atom": "I2", "which_is": "I in SiH2I2, bonded to Si, and to 3 Ir of the surface", "atoms_like_it_with_itself": 1, "bond_lengths_ang": {"Si": [2.56], "surface Ir": [2.73, 2.86, 3.19]}, "height_over_the_clean_face's_outermost_heavy_atom_ang": 2.4, "binding_energy_eV": {"r²SCAN": 620.59, "RPBE": 620.55, "PBEsol": 620.52}, "shifts": [{"from": "free SiH2I2's I bonded to Si", "eV": {"r²SCAN": -0.49, "RPBE": -0.69, "PBEsol": -0.49}, "initial-state_part_in_r²SCAN_eV": 2.67, "final-state_part_in_r²SCAN_eV": -3.16}], "in_r²SCAN": {"bader_charge_without_and_with_the_hole_e": [-0.18, 0.03], "species'_gain_of_bader_electrons_with_the_hole": 0.85, "correction_for_the_hole's_images_already_included_eV": 0.0}}, {"line": "I 3d5/2", "atom": "I3", "which_is": "I in SiH2I2, bonded to Si, and to Ir of the surface", "atoms_like_it_with_itself": 1, "bond_lengths_ang": {"Si": [2.48], "surface Ir": [2.72]}, "height_over_the_clean_face's_outermost_heavy_atom_ang": 2.8, "binding_energy_eV": {"r²SCAN": 620.5, "RPBE": 620.46, "PBEsol": 620.41}, "shifts": [{"from": "free SiH2I2's I bonded to Si", "eV": {"r²SCAN": -0.58, "RPBE": -0.78, "PBEsol": -0.59}, "initial-state_part_in_r²SCAN_eV": 2.25, "final-state_part_in_r²SCAN_eV": -2.83}], "in_r²SCAN": {"bader_charge_without_and_with_the_hole_e": [-0.32, 0.01], "species'_gain_of_bader_electrons_with_the_hole": 0.78, "correction_for_the_hole's_images_already_included_eV": -0.01}}, {"line": "Ir 4f7/2", "atom": "Ir4", "which_is": "surface Ir bonded to 9 Ir, and to I of the species", "atoms_like_it_with_itself": 4, "bond_lengths_ang": {"Ir": "2.66 to 2.77", "species I": [2.73]}, "height_over_the_clean_face's_outermost_heavy_atom_ang": 0.0, "binding_energy_eV": {"r²SCAN": 60.41, "RPBE": 60.42, "PBEsol": 60.43}, "shifts": [{"from": "the substrate's own line", "eV": {"r²SCAN": -0.4, "RPBE": -0.39, "PBEsol": -0.37}, "initial-state_part_in_r²SCAN_eV": -0.42, "final-state_part_in_r²SCAN_eV": 0.02}], "in_r²SCAN": {"bader_charge_without_and_with_the_hole_e": [-0.09, -0.23], "range_of_the_like_atoms'_initial-state_shifts_from_this_one_eV": [-0.13, 0.1], "correction_for_the_hole's_images_already_included_eV": 0.0}}], "agreement_of_the_functionals": {"shifts_whose_sign_they_agree_on": 4, "shifts_whose_sign_they_disagree_on": 0, "their_mean_span": "0.16 eV, or 20% of the shifts' mean size"}, "clean_face's_top_atoms'_binding_energies_in_r²SCAN_eV": ["Ir bonded to 9 Ir, 0.0 Å deep: 60.34", "Ir bonded to 12 Ir, 2.2 Å deep: 60.96"], "structure": {"about": "In Å, with z along the outward normal. The atoms with lines are numbered, and the rest of the species and the slab's nearest atoms follow.", "cell_ang": [[10.844, 0.0, 0.0], [-5.422, 9.391, 0.0], [0.0, 0.0, 22.0]], "atoms": ["Si1 0.00 0.00 0.00", "I2 -2.24 0.69 -1.02", "I3 1.68 1.68 -0.68", "Ir4 -1.32 1.60 -3.42", "H 0.38 -1.33 -0.51", "H -0.13 0.07 1.48", "Ir 0.03 2.35 -5.58", "Ir -2.67 2.36 -5.63", "Ir -1.31 0.02 -5.63", "Ir -2.68 3.96 -3.46", "Ir 1.41 1.59 -3.38", "Ir 0.03 3.96 -3.46", "Ir -2.68 -0.80 -3.43", "Ir -4.08 1.61 -3.46", "Ir 0.06 -0.80 -3.47", "Ir 1.39 -3.12 -3.46"]}, "run_times": ["the ground state of a slab in VASP, in PBEsol and then RPBE and then r²SCAN (69 atoms): 1,981 s on 16 vCPUs (AMD EPYC).", "a core hole of a slab in VASP, in PBEsol and then RPBE and then r²SCAN, 4 runs (69 atoms): 1,889 to 2,349 s each on 16 vCPUs (AMD EPYC, Intel Xeon)."]}